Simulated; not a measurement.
{"formula": "Rh2CuSn", "space_group": "Fm-3m", "property": "plasma frequency and Fermi velocity", "method": {"name": "r²SCAN", "program": "The DFT code and BoltzTraP2 26.3.1", "known_error": "In our tests on 28 metals, its plasma frequencies missed the measured ones by 13% in the median and were mostly too high, most of all in the magnets Fe and FeSn, at 1.7 and 2.6 times the measured."}, "notes": ["BoltzTraP2 interpolated the bands from 120 irreducible k-points. The sums over the Fermi surface are at 300 K, without spin–orbit coupling. The plasma frequency is Drude's, unscreened. All electrons are taken to have one mean free path λ, which isn't calculated. Correlations that make electrons heavier are left out."], "values": {"plasma_frequency_eV": 5.15, "rms_fermi_velocity_1e5_m_per_s": 6.11, "resistivity_times_mean_free_path_1e-16_ohm_m2": 13.4}, "structure": {"cell": {"a": 6.154}, "sites": [["Rh", "8c", 0.25, 0.25, 0.25], ["Cu", "4a", 0, 0, 0], ["Sn", "4b", 0.5, 0.5, 0.5]], "relaxed_in": "r²SCAN", "starting_structure": "a measured one from the Crystallography Open Database"}, "ground_state": {"method": "r²SCAN", "program": "dft", "energy_above_hull_meV_per_atom": 0, "magnetic_order": "none"}, "run_times": {"this_property": ["r²SCAN single point with band energies, 3 runs (4 atoms, 9×9×9 k-mesh): from 2 s (bands at 56 k-points) to 14 s (bands at 320 k-points) on 4 vCPUs, summing to 24 s.", "BoltzTraP2, band interpolation and Boltzmann transport, 2 runs (4 atoms, 4 bands): 7 s (56 irreducible k-points) and 9 s (120 irreducible k-points) on 4 vCPUs (Intel Xeon).", "Together these used 2.7 vCPU-minutes."]}}